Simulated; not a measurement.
{"formula": "YRuIr2B", "space_group": "P4/mmm", "property": "plasma frequency and Fermi velocity", "method": {"name": "r²SCAN", "program": "The DFT code and BoltzTraP2 26.3.1", "known_error": "In our tests on 28 metals, its plasma frequencies missed the measured ones by 13% in the median and were mostly too high, most of all in the magnets Fe and FeSn, at 1.7 and 2.6 times the measured."}, "notes": ["BoltzTraP2 interpolated the bands from 252 irreducible k-points. The sums over the Fermi surface are at 300 K, without spin–orbit coupling. The plasma frequency is Drude's, unscreened. All electrons are taken to have one mean free path λ, which isn't calculated. Correlations that make electrons heavier are left out."], "values": {"plasma_frequency_eV": 4.38, "rms_fermi_velocity_1e5_m_per_s": 5.82, "resistivity_times_mean_free_path_1e-16_ohm_m2": 15.3, "lowest_plasma_frequency_eV": 4.07, "highest_plasma_frequency_eV": 4.95, "resistivity_times_mean_free_path_along_best_axis_1e-16_ohm_m2": 12.3, "resistivity_times_mean_free_path_along_worst_axis_1e-16_ohm_m2": 17.4}, "structure": {"cell": {"a": 4.164, "c": 4.231}, "sites": [["Y", "1a", 0, 0, 0], ["Ru", "1c", 0.5, 0.5, 0], ["Ir", "2e", 0, 0.5, 0.5], ["B", "1d", 0.5, 0.5, 0.5]], "relaxed_in": "r²SCAN", "starting_structure": "a calculated one from the Alexandria database"}, "ground_state": {"method": "r²SCAN", "program": "dft", "energy_above_hull_meV_per_atom": 67, "magnetic_order": "none"}, "notes_on_the_results": {"notes": ["The plasma frequency is 4.07 eV in the ab plane and 4.95 along c, with a root mean square of 4.38. On their own k-mesh, these sums have 0.32 states per eV and atom at the Fermi level.", "The resistivity times λ is 17.4 × 10⁻¹⁶ Ω m² in the ab plane and 12.3 along c, with a harmonic mean of 15.3."]}, "run_times": {"this_property": ["r²SCAN single point with band energies, 3 runs (5 atoms, 588 k-points): from 8 s (bands at 252 k-points) to 23 s (bands at 320 k-points) on 4 vCPUs, summing to 44 s.", "BoltzTraP2, band interpolation and Boltzmann transport, 2 runs (5 atoms, 4 bands): 4 s (105 irreducible k-points) and 5 s (252 irreducible k-points) on 4 vCPUs (AMD EPYC).", "Together these used 3.5 vCPU-minutes."]}}